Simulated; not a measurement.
{"formula": "KI", "space_group": "Fm-3m", "property": "relaxed structure and ground state", "method": {"name": "BEEF-vdW", "program": "VASP 6.6.1", "in_general": "The crystal is relaxed with density functional theory in VASP, a plane-wave PAW code, using BEEF-vdW, a nonlocal van der Waals functional that was trained on molecules, solids and surfaces, with spin. DFT starts from a learned potential's guess (PET-MAD or PET-OMat) where that lies near the starting structure, and from the starting structure too where the guess goes far. A few collinear magnetic orders are tried wherever a moment survives, and the relaxation keeps the starting symmetry unless such an order lowers it. All this is at 0 K, for perfectly ordered crystals, without zero-point energy, spin–orbit coupling or a Hubbard U. VASP gives the energies, forces and stresses, and our own optimiser moves the atoms and the cell, with the stress corrected for the finite cutoff.", "caveats": ["Spin–orbit coupling, which is left out, may narrow this gap. In our tests on 207 iodides, pooled over methods from PBE and r²SCAN to hybrids and G₀W₀, it took 0.2 eV off the gap in the median, and up to 0.5."]}, "values": {"volume_Å3_per_atom": 47.5, "density_g_per_cm3": 2.9, "formation_energy_eV_per_atom": -1.567, "band_gap_eV": 3.96, "least_direct_gap_eV": 3.96, "magnetic_order": "none"}, "structure": {"cell": {"a": 7.243}, "sites": [["K", "4a", 0, 0, 0], ["I", "4b", 0.5, 0.5, 0.5]], "relaxed_in": "BEEF-vdW", "starting_structure": "a measured one from the Crystallography Open Database", "before_relaxation": {"space_group": "Fm-3m", "cell": {"a": 7.049}, "sites": [["K", "4a", 0, 0, 0], ["I", "4b", 0.5, 0.5, 0.5]]}}, "measured": ["Measured at an unlisted temperature: a = 7.066 Å (Wyckoff, Crystal Structures, volume 1, 1963; COD 9008654). The relaxed volume is 7.7% larger.", "The calculation began from the structure of COD 9009735 (the Crystallography Open Database).", "That cell is probably in kX units, and so 0.2% too short, which makes its volume 0.6% too small."], "notes_on_the_results": {"notes": ["Relaxed KI: space group Fm-3m, 2 atoms in the primitive cell, 47.50 Å³ per atom, 2.90 g/cm³", "Neighbours: K has 6 I at 3.62 Å [KI₆ octahedron]. I has 6 K at 3.62 Å.", "Formation energy: −1.567 eV per atom, from bcc K (space group Im-3m) and solid I₂ (space group Cmce).", "Magnetism: no moments survive from a start with parallel spins.", "Band gap (BEEF-vdW): 3.96 eV, direct, at Γ. Spin–orbit coupling, which is left out, may narrow this gap. In our tests on 207 iodides, pooled over methods from PBE and r²SCAN to hybrids and G₀W₀, it took 0.2 eV off the gap in the median, and up to 0.5."]}, "run_times": {"this_calculation": ["VASP, BEEF-vdW single point (2 atoms, 4×4×4 k-mesh, spin-polarised, light settings): 18 s on 16 vCPUs (Intel Xeon).", "The learned potential PET-OMat, finite-difference Hessian to precondition DFT's relaxation, 2 runs (2 atoms): 9 to 11 s each on 4 vCPUs (AMD EPYC).", "VASP, BEEF-vdW relaxation, 2 runs (2 atoms, 3 steps): 33 s (4×4×4 k-mesh) and 96 s (6×6×6 k-mesh) on 16 vCPUs (AMD EPYC).", "VASP, BEEF-vdW single point with band energies (2 atoms, 5×5×5 k-mesh, bands at 31 k-points): 21 s on 16 vCPUs (AMD EPYC).", "Together these used 46 vCPU-minutes."]}}